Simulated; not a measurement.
{"formula": "Pb3BiV3O12", "space_group": "Cc", "property": "a calculation that gave no result", "of": "the paramagnet's gap, local moments and mass enhancement, from its d electrons' repulsion", "method": {"name": "DFT+DMFT, starting from the crystal as relaxed in r²SCAN", "program": "Quantum ESPRESSO 7.5", "settings": {"double_counting": "following", "kelvin": 600, "anion_u": true}, "in_general": "Dynamical mean-field theory solves open d shells' density–density repulsion by quantum Monte Carlo, without magnetic order, spin–orbit coupling or correlations between atoms. It starts from DFT, with a fixed U lowering anions' p levels. U is from linear response (±0.5 eV), and J 70% of the atom's. Gaps are mostly within 1 eV of measurement (Fe₂O₃'s is nearly doubled), γ within about threefold. Some Mott insulators stay metallic. Its bands are r²SCAN's, or PBEsol's if that loop fails, lets a d count run away or loses a high spin. In our tests its gaps on r²SCAN's and PBEsol's bands differed by up to about 0.8 eV, either way. On r²SCAN's its γ was lower in 9 of 10 metals, typically by 15%, and so further below measurement in 8. On r²SCAN's bands over a third of the high-spin oxides of Mn, Fe and Co didn't settle, and so got no values. On PBEsol's, the fluoride MnF₂'s gap is 2 to 4 eV too narrow. Quantum ESPRESSO gives the bands and U. TRIQS gives the orbitals and lattice sums, and w2dynamics the Monte Carlo, which TRIQS repeats. Our own scripts run the loop, fit the self-energy, and derive gaps, masses and γ.", "caveats": ["The real crystal is cubic, with Pb and Bi mixed on one site. This is an ordered model of it."]}, "notes": ["Its times may leave out other runs that it had begun."], "structure": {"cell": {"a": 10.793, "b": 15.259, "c": 9.339, "beta": 125.29}, "sites": [["Pb", "4a", 0, -0.0011, 0], ["Pb", "4a", 0.0828, 0.4217, 0.3463], ["Pb", "4a", 0.0958, 0.2506, 0.6848], ["Bi", "4a", 0.3375, 0.1646, 0.3456], ["V", "4a", 0.2526, 0.3719, 0.0987], ["V", "4a", 0.3135, 0.0628, 0.9693], ["V", "4a", 0.4429, 0.3104, 0.7148], ["O", "4a", 0.0514, 0.1165, 0.1912], ["O", "4a", 0.068, 0.3469, 0.9228], ["O", "4a", 0.1491, 0.0799, 0.7709], ["O", "4a", 0.2529, 0.3288, 0.5703], ["O", "4a", 0.2594, 0.4041, 0.2769], ["O", "4a", 0.2826, 0.0776, 0.1304], ["O", "4a", 0.3141, 0.4564, 0.037], ["O", "4a", 0.3626, 0.2798, 0.1536], ["O", "4a", 0.3806, 0.0427, 0.4876], ["O", "4a", 0.4449, 0.1335, 0.9941], ["O", "4a", 0.4794, 0.2067, 0.6742], ["O", "4a", 0.4879, 0.3211, 0.9214]], "relaxed_in": "r²SCAN", "starting_structure": "a calculated one from the Materials Project"}, "notes_on_the_results": {"notes": ["In PBEsol without spin, the d shells of V1, V2 and V3 have under 0.25 states in the nearest 1.5 eV of the filled bands or of the empty ones. That is this method's cut-off, so it finds no open shell to correlate."]}, "run_times": {"this_calculation": ["Quantum ESPRESSO, PBEsol ground state with its orbital projections (38 atoms): 3.1 min on 16 vCPUs (AMD EPYC)."]}}